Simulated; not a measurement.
{"formula": "Zr2AlSi", "space_group": "P2_1/m", "property": "relaxed structure and formation energy", "method": {"name": "r²SCAN", "program": "dft", "known_error": "On alloys and other crystals with few anions or none in our tests, it missed measured formation enthalpies by 0.05 eV per atom and volumes by 1.5% on average. Its competing phases and elements may have used any of our builds. Put on one zero, their energies agreed within 0.13 meV per atom in nine of ten, but about one magnetic run in fifty ended in another state."}, "notes": ["A learned potential took the relaxation's first steps, and DFT finished it. No distortion of lower symmetry was looked for, except any that an order of spins or orbitals brings, so the crystal may be unstable against one.", "The hull is built from a list of measured and predicted phases of these elements, in the same method. Most of those were relaxed by a learned potential and then loosely by DFT, which in a few left the potential's cell as it was.", "In our tests the cohesive energies of 22 transition metals missed by 0.4 eV per atom on average, and a compound carries its elements' errors in proportion.", "The states at the Fermi level are averaged over about 0.1 eV.", "A label such as Zr1 counts that element's sites, in the structure's order.", "The formation energy is relative to ω-Zr (lower in r²SCAN than its usual form), fcc Al and diamond Si."], "structure": {"cell": {"a": 5.445, "b": 3.822, "c": 7.702, "beta": 110.23}, "sites": [["Zr", "2e", 0.2012, 0.25, 0.4221], ["Zr", "2e", 0.7274, 0.25, 0.933], ["Al", "2e", 0.624, 0.25, 0.2887], ["Si", "2e", 0.1382, 0.25, 0.7916]], "relaxed_in": "r²SCAN", "before_relaxation": {"source": "a calculated one from the Alexandria database", "space_group": "P2_1/m", "cell": {"a": 5.456, "b": 3.84, "c": 7.703, "beta": 110.39}, "sites": [["Zr", "2e", 0.2004, 0.25, 0.4218], ["Zr", "2e", 0.729, 0.25, 0.9332], ["Al", "2e", 0.6222, 0.25, 0.2891], ["Si", "2e", 0.139, 0.25, 0.7915]]}}, "values": {"formation_energy_eV_per_atom": -0.785, "energy_above_hull_meV_per_atom": 23, "cohesive_energy_eV_per_atom": 5.69, "band_gap_eV": 0.0, "states_at_fermi_level_per_eV_per_atom": 0.46, "unenhanced_sommerfeld_coefficient_mJ_per_K2_per_mol_of_atoms": 1.08, "density_g_per_cm3": 5.24, "volume_Å3_per_atom": 18.8, "magnetic_order": "none", "dimensions_of_bonding": 3, "is_polar": false, "nearest_neighbours_Å": {"Al–Si": 2.5, "Zr–Si": 2.76}, "neighbours": {"Zr1": "3 Si (2 at 2.77 and 1 at 2.98 Å), 4 Al (1 at 2.83, 2 at 2.84 and 1 at 2.95 Å) and 9 Zr at 3.42 to 3.82 Å", "Zr2": "4 Si (2 at 2.76, 1 at 2.81 and 1 at 3.01 Å), 3 Al (2 at 2.82 and 1 at 2.98 Å) and 9 Zr at 3.38 to 3.82 Å", "Al": "2 Si at 2.50 Å (100° apart) and 7 Zr at 2.82 to 2.98 Å", "Si": "2 Al at 2.50 Å (100° apart) and 7 Zr at 2.76 to 3.01 Å"}, "shortest_distances_of_other_pairs_Å": {"Al–Al": 3.82, "Si–Si": 3.82}, "lowest_mixture_of_other_formulas": [{"formula": "Zr3Si2", "space_group": "P4/mbm", "share_of_atoms": 0.625, "formation_energy_eV_per_atom": -0.928, "structure_is_from": "the Materials Project"}, {"formula": "ZrAl2", "space_group": "P6_3/mmc", "share_of_atoms": 0.375, "formation_energy_eV_per_atom": -0.607, "structure_is_from": "the Materials Project"}], "energy_above_that_mixture_meV_per_atom": 23}, "notes_on_the_results": {"notes": ["Another structure of this formula, one from the Materials Project in space group Amm2, lies 2 meV per atom above the crystal, which counts as a tie, and has nearly the same volume.", "No lower state came from starting with parallel spins."]}, "run_times": {"relaxation_and_ground_state": ["The learned potential PET-MAD, first guess at the structure, which DFT may not use (8 atoms): 10 s on 4 vCPUs (AMD EPYC).", "r²SCAN single point, 4 runs (8 atoms): from 6 s (240 k-points, light settings) to 19 s (240 k-points, spin-polarised, light settings) on 4 vCPUs (AMD EPYC), summing to 48 s.", "r²SCAN single point (8 atoms, 616 k-points): 6 s on 16 vCPUs (AMD EPYC).", "r²SCAN relaxation (8 atoms, 240 k-points, 6 steps): 10 s on 16 vCPUs (AMD EPYC).", "r²SCAN single point with band energies (8 atoms, 288 k-points, bands at 416 k-points): 11 s on 16 vCPUs (AMD EPYC).", "Together these used 11 vCPU-minutes."]}}